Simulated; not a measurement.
{"formula": "BaH2SiP4O14", "space_group": "P-1", "property": "Bader charges", "method": {"name": "r²SCAN, with Bader's analysis of the density", "program": "our DFT code", "known_error": "In our tests on over 100 crystals, our DFT code's and VASP's mean charges of an element differed by 0.01 e in the median, and by about 0.3 e at most, in perchlorates, where our DFT code's match a calculation with all the electrons."}, "notes": ["Sites are numbered by element in the order of the structure's list, and are given only where an element's atoms differ by 0.05 e or more.", "A Bader charge is not an oxidation state: in a salt it's usually smaller, and in an alloy it also counts how the atoms share the space.", "Our own script averages the atoms' charges, and gives any maximum of the density on a bond between two like atoms of a non-metal or metalloid to those atoms.", "The remaining notes are on the crystal's structure and ground state.", "The gap in r²SCAN is typically 20 to 30% too narrow, by our tests."], "structure": {"cell": {"a": 4.614, "b": 6.613, "c": 9.024, "alpha": 75.14, "beta": 85.55, "gamma": 75.82}, "sites": [["Ba", "1a", 0, 0, 0], ["H", "2i", 0.4582, 0.4583, 0.1693], ["Si", "1b", 0, 0, 0.5], ["P", "2i", 0.0954, 0.5614, 0.7376], ["P", "2i", 0.4138, 0.1687, 0.6651], ["O", "2i", 0.0736, 0.2285, 0.3642], ["O", "2i", 0.1137, 0.5613, 0.1658], ["O", "2i", 0.1491, 0.0743, 0.6483], ["O", "2i", 0.2884, 0.4258, 0.6267], ["O", "2i", 0.3206, 0.6118, 0.8349], ["O", "2i", 0.3542, 0.8524, 0.4616], ["O", "2i", 0.4871, 0.9093, 0.172]], "relaxed_in": "r²SCAN", "starting_structure": "a measured one from the Crystallography Open Database"}, "values": {"mean_charges_e": {"Ba": 1.74, "H": 0.68, "Si": 3.39, "P": 3.9, "O": -1.58}, "charges_of_unlike_sites_e": {"O1": -1.62, "O2": -1.54, "O3": -1.62, "O4": -1.6, "O5": -1.49, "O6": -1.61, "O7": -1.57}, "mean_basin_volumes_Å3": {"Ba": 25.6, "H": 1.3, "Si": 2.4, "P": 2.8, "O": 15.3}}, "ground_state": {"method": "r²SCAN", "program": "our DFT code", "energy_above_hull_meV_per_atom": 0, "magnetic_order": "none"}, "run_times": {"this_property": ["Our DFT code, r²SCAN single point with Bader charges (22 atoms, 160 k-points): 20 s on 16 vCPUs (AMD EPYC)."]}}